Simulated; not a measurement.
{"formula": "La3Au3Bi4", "space_group": "I-43d", "property": "infrared spectrum", "method": {"name": "r²SCAN+rVV10, from the harmonic vibrations at Γ and the Born charges, with the response to a field in r²SCAN", "program": "dft", "known_error": "In our tests of r²SCAN on 200 measured infrared and Raman lines of 41 crystals, half of the frequencies were within 1.6% and nine in ten within 7%, soft ones worst, but no intensity was compared with a measurement."}, "notes": ["By symmetry, the optical modes are A1 + 4E, seen in Raman spectra alone; 8T2, seen in both Raman and infrared spectra; and 3A2 + 7T1, seen in neither.", "Only a few kinds of bond are examined in naming a mode's motion, so it may also stretch others.", "The lines are at their harmonic, transverse frequencies. Stability away from Γ wasn't calculated. Intensities are areas, averaged over directions and for a mole of the formula as it's written. A relative one has the largest as 100, and is null where symmetry forbids the line. Only the main shares of the kinetic energy are given.", "The remaining notes are on the crystal's structure and ground state.", "The ground state's band edges weren't searched for again with spin–orbit coupling, so its gap with that may be too wide. The ground state's two gaps alone don't show whether spin–orbit coupling has inverted the bands.", "Without spin–orbit coupling, the gap in r²SCAN+rVV10 of a compound of Pb, Bi or Po can be far wider than the real one, as it is in PbTe and Bi₂Te₃.", "With spin–orbit coupling a gap in r²SCAN+rVV10 is usually too narrow, unless the bands are inverted, so it needn't be nearer the real one than the gap without."], "caution": "Some of these results are doubtful; see the notes after them.", "structure": {"cell": {"a": 10.334}, "sites": [["La", "12a", 0.375, 0, 0.25], ["Au", "12b", 0.875, 0, 0.25], ["Bi", "16c", 0.0874, 0.0874, 0.0874]], "relaxed_in": "r²SCAN+rVV10", "starting_structure": "a calculated one from the Materials Project"}, "values": {"infrared_active_lines": 8, "strongest_line_cm-1": 112, "its_intensity_km_per_mol": 690, "total_intensity_km_per_mol": 921, "highest_polar_longitudinal_frequency_cm-1": 134, "lines": [{"frequency_cm-1": 46, "symmetry": "T1", "relative_intensity": null, "raman_active": false, "kinetic_energy": "Au 65%, Bi 19%, La 15%"}, {"frequency_cm-1": 46, "symmetry": "T2", "relative_intensity": 1, "raman_active": true, "kinetic_energy": "Au 60%, Bi 25%, La 16%"}, {"frequency_cm-1": 50, "symmetry": "T2", "relative_intensity": 6, "raman_active": true, "kinetic_energy": "Au 58%, Bi 37%"}, {"frequency_cm-1": 53, "symmetry": "A2", "relative_intensity": null, "raman_active": false, "kinetic_energy": "Bi 56%, La 25%, Au 20%"}, {"frequency_cm-1": 57, "symmetry": "E", "relative_intensity": null, "raman_active": true, "kinetic_energy": "Bi 51%, Au 49%"}, {"frequency_cm-1": 58, "symmetry": "T1", "relative_intensity": null, "raman_active": false, "kinetic_energy": "Au 66%, Bi 33%"}, {"frequency_cm-1": 73, "symmetry": "A1", "relative_intensity": null, "raman_active": true, "kinetic_energy": "Bi 100%"}, {"frequency_cm-1": 73, "symmetry": "T1", "relative_intensity": null, "raman_active": false, "kinetic_energy": "Bi 78%, La 19%"}, {"frequency_cm-1": 77, "symmetry": "E", "relative_intensity": null, "raman_active": true, "kinetic_energy": "La 66%, Bi 34%"}, {"frequency_cm-1": 85, "symmetry": "T2", "relative_intensity": 0, "raman_active": true, "kinetic_energy": "Bi 63%, Au 23%"}, {"frequency_cm-1": 90, "symmetry": "T1", "relative_intensity": null, "raman_active": false, "kinetic_energy": "Bi 72%, La 21%", "motion": "stretches Au–Bi"}, {"frequency_cm-1": 93, "symmetry": "T2", "relative_intensity": 5, "raman_active": true, "kinetic_energy": "La 72%, Bi 25%"}, {"frequency_cm-1": 102, "symmetry": "T2", "relative_intensity": 1, "raman_active": true, "kinetic_energy": "Bi 44%, Au 39%, La 17%", "motion": "stretches Au–Bi"}, {"frequency_cm-1": 104, "symmetry": "T1", "relative_intensity": null, "raman_active": false, "kinetic_energy": "Bi 44%, Au 35%, La 21%", "motion": "stretches Au–Bi"}, {"frequency_cm-1": 107, "symmetry": "A2", "relative_intensity": null, "raman_active": false, "kinetic_energy": "Bi 44%, La 31%, Au 24%", "motion": "stretches Au–Bi"}, {"frequency_cm-1": 108, "symmetry": "E", "relative_intensity": null, "raman_active": true, "kinetic_energy": "Bi 67%, La 33%"}, {"frequency_cm-1": 112, "symmetry": "T2", "relative_intensity": 100, "raman_active": true, "kinetic_energy": "La 76%, Bi 16%"}, {"frequency_cm-1": 114, "symmetry": "A2", "relative_intensity": null, "raman_active": false, "kinetic_energy": "Au 56%, La 44%", "motion": "stretches Au–Bi"}, {"frequency_cm-1": 117, "symmetry": "T2", "relative_intensity": 5, "raman_active": true, "kinetic_energy": "La 50%, Au 35%", "motion": "stretches Au–Bi"}, {"frequency_cm-1": 119, "symmetry": "T1", "relative_intensity": null, "raman_active": false, "kinetic_energy": "La 49%, Bi 29%, Au 22%"}, {"frequency_cm-1": 123, "symmetry": "T1", "relative_intensity": null, "raman_active": false, "kinetic_energy": "La 74%, Bi 26%"}, {"frequency_cm-1": 132, "symmetry": "T2", "relative_intensity": 15, "raman_active": true, "kinetic_energy": "Au 41%, Bi 31%, La 27%", "motion": "stretches Au–Bi"}, {"frequency_cm-1": 132, "symmetry": "E", "relative_intensity": null, "raman_active": true, "kinetic_energy": "Au 51%, Bi 48%", "motion": "stretches Au–Bi"}]}, "ground_state": {"method": "r²SCAN+rVV10", "program": "dft", "energy_above_hull_meV_per_atom": 0, "magnetic_order": "none"}, "notes_on_the_results": {"notes": ["The Born charges, as means over directions and each element's atoms, are 2.96 for La, −0.04 for Au and −2.19 for Bi. A line's dipole needn't follow from the mean Born charges, since their principal values run from 2.21 to 4.47 for La and from −0.35 to 0.57 for Au. A flat surface's strongest phonon polariton, at which the permittivity is −1, lies at 119 cm⁻¹.", "Spin–orbit coupling may invert the bands, and these values, which leave it out, could then be far off."]}, "run_times": {"this_property": ["r²SCAN+rVV10 finite-difference Γ-point phonons with their ground state (20 atoms, 5×5×5 k-mesh): 7.5 min on 16 vCPUs (AMD EPYC).", "r²SCAN DFPT permittivity and Born charges with their ground state (20 atoms, 5×5×5 k-mesh, further k-points of its own for the field's response): 3.4 min on 16 vCPUs (AMD EPYC).", "Together these used 2.9 vCPU-hours."]}}